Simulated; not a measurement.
{"series": "Knocking O, kicked with any ligands of its own, off monoclinic HfO₂, along the normal", "what_changes": "the face and its ending, and with them the slab", "about": "These values are gathered from the members' own records, and the series may have further members that aren't given here. A pair of members is compared in the methods that have both. The methods disagree on it if two put it in opposite orders, each by more than any stated margin, and it's otherwise too close to tell if one is within that margin. Signs are counted likewise. A percentage is null where the mean size is within the margin. Agreement between methods doesn't show that they're right.", "quantities": [{"quantity": "the least kick that takes it off, in eV", "methods_and_checks": ["Molecular dynamics in r²SCAN in VASP, on few k-points, with each threshold found to within 3%. Where surfaces are compared, each has one site, chosen for its few bonds to the host, and beside a foreign atom if any is. It needn't be the easiest site. A group's atoms all get the same velocity, and the threshold for a recoil of just one of them could be quite different. A sample was searched again in other functionals. Three thresholds in r²SCAN were checked against electron-beam damage. A threshold's largest part is the energy to free an atom, which was checked by 24 elements' cohesive energies, without zero-point or spin–orbit terms. In r²SCAN those are a mean of 0.36 eV (6%) off, and the differences between elements 0.51 eV (25%), of which 94% have the right sign. The three thresholds meet the marks that were set beforehand, and those differences miss theirs, of 20%. Neither check has a surface of this sort, so it's unchecked."], "members": [{"member": "a rearranged form of bare monoclinic HfO₂(001): O from atom 92, with 2 bonds to Hf", "r²SCAN": 10.2}, {"member": "aminated monoclinic HfO₂(001), with 3.8 bridging NH₂ and 3.8 bridging OH per nm²: OH from atom 104, with 2 bonds to Hf", "r²SCAN": 8.19}, {"member": "bare monoclinic HfO₂(-111): O from atom 105, with 2 bonds to Hf", "r²SCAN": 10.7}, {"member": "chlorinated monoclinic HfO₂(-111), with 2.3 terminal Cl and 6.9 bridging Cl per nm²: O from atom 102, with 3 bonds to Hf", "r²SCAN": 10.9}, {"member": "fluorinated monoclinic HfO₂(-111), with 18.3 F per nm²: O from atom 108, with 3 bonds to Hf", "r²SCAN": 11.1}, {"member": "fluorinated monoclinic HfO₂(001), with 7.6 bridging F per nm²: O from atom 98, with 2 bonds to Hf", "r²SCAN": 10.4}, {"member": "hydroxylated monoclinic HfO₂(-111), with 2.3 terminal OH and 2.3 bridging OH per nm²: OH from atom 120, with 1 bond to Hf", "note": "Its own record lists doubts.", "r²SCAN": 6.44}, {"member": "hydroxylated monoclinic HfO₂(-111), with 2.3 terminal OH, 2.3 bridging OH and 2.3 H₂O per nm²: H₂O from atom 132, with 1 bond to Hf", "note": "Its own record lists doubts.", "r²SCAN": 1.53}, {"member": "hydroxylated monoclinic HfO₂(001), with 7.6 bridging OH per nm²: OH from atom 112, with 2 bonds to Hf", "r²SCAN": 7.63}]}, {"quantity": "the frozen removal energy, in eV", "methods_and_checks": ["In VASP, on few k-points. The energy to take the kicked atoms far away with every atom frozen, theirs and the slab's, as single points on the r²SCAN structure. The slab and the free atoms are each neutral, and each the lowest that a few starting spins led to. The other methods start from r²SCAN's electronic states, and only rVV10 has long-range dispersion. Nothing relaxes, so it's more than a desorption energy. It can't be measured."], "members": [{"member": "a rearranged form of bare monoclinic HfO₂(001): O from atom 92, with 2 bonds to Hf", "r²SCAN": 9.71, "r²SCAN+rVV10": 9.76, "PBEsol": 10.01, "RPBE": 9.1, "HSE06": 9.38}, {"member": "aminated monoclinic HfO₂(001), with 3.8 bridging NH₂ and 3.8 bridging OH per nm²: OH from atom 104, with 2 bonds to Hf", "r²SCAN": 6.69, "r²SCAN+rVV10": 6.82, "PBEsol": 6.92, "RPBE": 5.87, "HSE06": 6.5}, {"member": "bare monoclinic HfO₂(-111): O from atom 105, with 2 bonds to Hf", "r²SCAN": 9.85, "r²SCAN+rVV10": 9.91, "PBEsol": 10.19, "RPBE": 9.26, "HSE06": 9.53}, {"member": "chlorinated monoclinic HfO₂(-111), with 2.3 terminal Cl and 6.9 bridging Cl per nm²: O from atom 102, with 3 bonds to Hf", "r²SCAN": 9.23, "r²SCAN+rVV10": 9.35, "PBEsol": 9.5, "RPBE": 8.32, "HSE06": 8.88}, {"member": "fluorinated monoclinic HfO₂(-111), with 18.3 F per nm²: O from atom 108, with 3 bonds to Hf", "r²SCAN": 9.9, "r²SCAN+rVV10": 10.01, "PBEsol": 10.17, "RPBE": 9.03, "HSE06": 9.54}, {"member": "fluorinated monoclinic HfO₂(001), with 7.6 bridging F per nm²: O from atom 98, with 2 bonds to Hf", "r²SCAN": 9.79, "r²SCAN+rVV10": 9.86, "PBEsol": 10.14, "RPBE": 9.17, "HSE06": 9.47}, {"member": "hydroxylated monoclinic HfO₂(-111), with 2.3 terminal OH and 2.3 bridging OH per nm²: OH from atom 120, with 1 bond to Hf", "note": "Its own record lists doubts.", "r²SCAN": 5.96, "r²SCAN+rVV10": 6.04, "PBEsol": 6.25, "RPBE": 5.52, "HSE06": 5.86}, {"member": "hydroxylated monoclinic HfO₂(-111), with 2.3 terminal OH, 2.3 bridging OH and 2.3 H₂O per nm²: H₂O from atom 132, with 1 bond to Hf", "note": "Its own record lists doubts.", "r²SCAN": 1.67, "r²SCAN+rVV10": 1.82, "PBEsol": 1.66, "RPBE": 1.03, "HSE06": 1.51}, {"member": "hydroxylated monoclinic HfO₂(001), with 7.6 bridging OH per nm²: OH from atom 112, with 2 bonds to Hf", "r²SCAN": 6.11, "r²SCAN+rVV10": 6.23, "PBEsol": 6.39, "RPBE": 5.45, "HSE06": 5.96}], "agreement": {"margin": 0.1, "all methods": {"on_each_member's_sign": {"agree": 9, "disagree": 0}, "on_each_pair's_order": {"agree": 30, "disagree": 1, "too_close_to_tell": 5}}, "r²SCAN+rVV10 against r²SCAN": {"on_each_member's_sign": {"agree": 9, "disagree": 0}, "on_each_pair's_order": {"agree": 33, "disagree": 0, "too_close_to_tell": 3}, "mean_difference": 0.0989, "mean_absolute_difference_as_percent_of_the_mean_size": 1.3, "mean_absolute_difference_in_changes_between_members_as_percent_of_their_mean_size": 1.4}, "PBEsol against r²SCAN": {"on_each_member's_sign": {"agree": 9, "disagree": 0}, "on_each_pair's_order": {"agree": 32, "disagree": 0, "too_close_to_tell": 4}, "mean_difference": 0.258, "mean_absolute_difference_as_percent_of_the_mean_size": 3.4, "mean_absolute_difference_in_changes_between_members_as_percent_of_their_mean_size": 3.4}, "RPBE against r²SCAN": {"on_each_member's_sign": {"agree": 9, "disagree": 0}, "on_each_pair's_order": {"agree": 30, "disagree": 1, "too_close_to_tell": 5}, "mean_difference": -0.684, "mean_absolute_difference_as_percent_of_the_mean_size": 8.9, "mean_absolute_difference_in_changes_between_members_as_percent_of_their_mean_size": 5.8}, "HSE06 against r²SCAN": {"on_each_member's_sign": {"agree": 9, "disagree": 0}, "on_each_pair's_order": {"agree": 31, "disagree": 0, "too_close_to_tell": 5}, "mean_difference": -0.253, "mean_absolute_difference_as_percent_of_the_mean_size": 3.3, "mean_absolute_difference_in_changes_between_members_as_percent_of_their_mean_size": 3.8}}}]}